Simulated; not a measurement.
{"formula": "LaRuIrB2", "space_group": "I-4m2", "property": "relaxed structure and formation energy", "method": {"name": "r²SCAN", "program": "dft", "known_error": "On alloys and other crystals with few anions or none in our tests, it missed measured formation enthalpies by 0.05 eV per atom and volumes by 1.5% on average. Its competing phases and elements may have used any of our builds. Put on one zero, their energies agreed within 0.13 meV per atom in nine of ten, but about one magnetic run in fifty ended in another state."}, "notes": ["A learned potential took the relaxation's first steps, and DFT finished it. No distortion of lower symmetry was looked for, except any that an order of spins or orbitals brings, so the crystal may be unstable against one.", "The values with spin–orbit coupling rest on a further run, with no atom moved. All the others leave it out.", "The hull is built from a list of measured and predicted phases of these elements, in the same method. Most of those were relaxed by a learned potential and then loosely by DFT, which in a few left the potential's cell as it was.", "In our tests the cohesive energies of 22 transition metals missed by 0.4 eV per atom on average, and a compound carries its elements' errors in proportion.", "The states at the Fermi level are averaged over about 0.1 eV.", "Our list of phases has no other structure of this formula, so none was compared."], "structure": {"cell": {"a": 3.949, "c": 10.14}, "sites": [["La", "2a", 0, 0, 0], ["Ru", "2c", 0, 0.5, 0.25], ["Ir", "2d", 0, 0.5, 0.75], ["B", "4e", 0, 0, 0.3264]], "relaxed_in": "r²SCAN", "before_relaxation": {"source": "a calculated one from the Alexandria database", "space_group": "I-4m2", "cell": {"a": 3.967, "c": 10.122}, "sites": [["La", "2a", 0, 0, 0], ["Ru", "2c", 0, 0.5, 0.25], ["Ir", "2d", 0, 0.5, 0.75], ["B", "4e", 0, 0, 0.3285]]}}, "values": {"formation_energy_eV_per_atom": -0.685, "energy_above_hull_meV_per_atom": 36, "cohesive_energy_eV_per_atom": 6.63, "band_gap_eV": 0.0, "states_at_fermi_level_per_eV_per_atom": 0.21, "unenhanced_sommerfeld_coefficient_mJ_per_K2_per_mol_of_atoms": 0.49, "density_g_per_cm3": 9.53, "volume_Å3_per_atom": 15.81, "magnetic_order": "none", "formation_energy_with_spin_orbit_eV_per_atom": -0.681, "band_gap_with_spin_orbit_eV": 0.0, "states_at_fermi_level_with_spin_orbit_per_eV_per_atom": 0.21, "dimensions_of_bonding": 3, "is_polar": false, "nearest_neighbours_Å": {"Ir–B": 2.12, "Ru–B": 2.12, "La–Ru": 3.21}, "neighbours": {"La": "4 Ru at 3.21 Å, 4 Ir at 3.21 Å, 10 B (8 at 3.30 and 2 at 3.31 Å) and 4 La at 3.95 Å", "Ru": "4 B at 2.12 Å, 4 Ir at 2.79 Å and 4 La at 3.21 Å", "Ir": "4 B at 2.12 Å, 4 Ru at 2.79 Å and 4 La at 3.21 Å", "B": "2 Ru at 2.12 Å, 2 Ir at 2.12 Å and 5 La (4 at 3.30 and 1 at 3.31 Å)"}, "shortest_distances_of_other_pairs_Å": {"Ru–Ru": 3.95, "Ir–Ir": 3.95}, "lowest_mixture_of_other_formulas": [{"formula": "LaIr2B2", "space_group": "Fddd", "share_of_atoms": 0.5, "formation_energy_eV_per_atom": -0.848, "structure_is_by_analogy": true}, {"formula": "LaRu2B2", "space_group": "Fddd", "share_of_atoms": 0.5, "formation_energy_eV_per_atom": -0.593, "structure_is_by_analogy": true}], "energy_above_that_mixture_meV_per_atom": 36}, "notes_on_the_results": {"notes": ["The formation energy is relative to double hcp La, hcp Ru, fcc Ir and α-rhombohedral B.", "No lower state came from starting with parallel or opposed spins.", "Its electrons could fill whole bands, but these overlap the next by at least 1.10 eV."]}, "run_times": {"relaxation_and_ground_state": ["The learned potential PET-MAD, first guess at the structure, which DFT may not use (5 atoms): 13 s on 4 vCPUs (AMD EPYC).", "r²SCAN single point, 10 runs: from 7 s (5 atoms, 400 k-points, light settings) to 23 s (10 atoms, 200 k-points, spin-polarised, light settings) on 4 vCPUs, summing to 1.9 min.", "r²SCAN single point (10 atoms, 288 k-points, spin-polarised, light settings): 18 s on 16 vCPUs (AMD EPYC).", "r²SCAN relaxation (5 atoms, 512 k-points, 5 steps): 15 s on 4 vCPUs (AMD EPYC).", "r²SCAN single point with band energies (5 atoms, 576 k-points, bands at 284 k-points): 19 s on 4 vCPUs (AMD EPYC).", "r²SCAN single point with density of states (5 atoms, 243 k-points, 1,944-point k-mesh for the density of states): 14 s on 4 vCPUs (Intel Xeon).", "r²SCAN+SOC single point with density of states (5 atoms, 243 k-points, 1,944-point k-mesh for the density of states): 14 s on 16 vCPUs (AMD EPYC).", "Together these used 20 vCPU-minutes."]}}